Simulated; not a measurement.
{"formula": "HoAsO4", "space_group": "I4_1/amd", "property": "Seebeck coefficient against doping and temperature", "of": {"carriers": "holes"}, "method": {"name": "Boltzmann equation at a constant relaxation time, on r²SCAN's bands with spin–orbit coupling", "program": "VASP 6.6.1 and BoltzTraP2 26.3.1", "known_error": "In our only tests with gaps over 1 eV in r²SCAN, on three oxides and TiCoSb, whose gaps reach 2.2 eV, it fell short of all 14 measured coefficients, typically by a third."}, "notes": ["The bands are VASP's, with its own PAW files, since our DFT code can't give spin–orbit coupling with the PAW files that we made to hold 4f in the core. So their gap without the coupling can differ from the ground state's.", "BoltzTraP2 interpolated the bands from 120 k-points that symmetry leaves distinct, and misses further points near the edges by about 1 meV.", "Each mass is that of one parabolic band with as many holes and the same conductivity or Seebeck coefficient.", "The values without an axis are for grains of all orientations side by side.", "While one sign of carrier conducts, the coefficient depends on how the relaxation time changes with energy, and not on its length. The second set of values has scattering in proportion to the density of states, which in doped crystals missed measurements by more, nearly always falling short, and sometimes had the wrong sign.", "Doping only moves the Fermi level in the static crystal's bands, which is crude at 10²¹ per cm³. Phonon drag and polarons are left out, and whether the crystal can be so doped or so heated isn't calculated.", "The remaining notes are on the crystal's structure and ground state.", "Ho is calculated as trivalent, with its 4f electrons held in the core, so their moment and levels are left out. Its PAW file is pslibrary's, regenerated with an added f projector that was set by agreement with VASP.", "The gap in r²SCAN is usually too narrow, but the 4f levels that are left out, above all Pr's and Tb's, can really lie inside a wide gap, and make the real one narrower still."], "caution": "Some of these results are doubtful; see the notes after them.", "values": {"net_doping_per_cm3": [1e+18, 1e+19, 1e+20, 1e+21], "seebeck_coefficient_microvolt_per_K": {"300 K": [740, 542, 348, 175], "600 K": [837, 639, 441, 247], "900 K": [875, 676, 478, 281]}, "seebeck_coefficient_with_scattering_by_density_of_states_microvolt_per_K": {"300 K": [649, 451, 258, 109], "600 K": [769, 571, 374, 192], "900 K": [827, 629, 431, 239]}, "seebeck_coefficient_by_axis_microvolt_per_K": {"a": {"300 K": [729, 531, 337, 164], "600 K": [823, 625, 427, 234], "900 K": [863, 665, 467, 270]}, "c": {"300 K": [792, 594, 398, 216], "600 K": [877, 679, 481, 282], "900 K": [901, 703, 504, 305]}}, "conductivity_over_relaxation_time_1e18_per_ohm_m_s": {"300 K": [0.009, 0.09, 0.9, 9.0], "600 K": [0.0086, 0.086, 0.86, 8.5], "900 K": [0.0078, 0.078, 0.78, 7.6]}, "conductivity_over_relaxation_time_by_axis_1e18_per_ohm_m_s": {"a": {"300 K": [0.011, 0.11, 1.1, 11], "600 K": [0.0096, 0.096, 0.95, 9.2], "900 K": [0.0082, 0.082, 0.81, 7.9]}, "c": {"300 K": [0.0047, 0.047, 0.48, 5.7], "600 K": [0.0066, 0.066, 0.67, 7.0], "900 K": [0.007, 0.07, 0.7, 7.1]}}, "fermi_level_below_the_valence_band_top_eV": {"300 K": [-0.15, -0.09, -0.03, 0.05], "600 K": [-0.37, -0.25, -0.13, 0.0], "900 K": [-0.6, -0.42, -0.25, -0.06]}, "conductivity_mass_in_electron_masses": {"300 K": [3.1, 3.1, 3.1, 3.1], "600 K": [3.3, 3.3, 3.3, 3.3], "900 K": [3.6, 3.6, 3.6, 3.7]}, "seebeck_mass_in_electron_masses": {"300 K": [6.8, 6.8, 6.9, 7.7], "600 K": [7.2, 7.2, 7.2, 7.1], "900 K": [6.4, 6.4, 6.4, 6.3]}, "highest_power_factor_over_relaxation_time_1e10_W_per_m_K2_s": {"300 K": 28, "600 K": 52, "900 K": 60}, "doping_at_that_power_factor_per_cm3": {"300 K": 1e+21, "600 K": 1e+21, "900 K": 1e+21}, "seebeck_coefficient_at_that_power_factor_microvolt_per_K": {"300 K": 175, "600 K": 247, "900 K": 281}, "gap_of_these_bands_eV": 4.75}, "structure": {"origin_choice": 2, "cell": {"a": 7.027, "c": 6.264}, "sites": [["Ho", "4a", 0, 0.75, 0.125], ["As", "4b", 0, 0.25, 0.375], ["O", "16h", 0, 0.068, 0.1995]], "relaxed_in": "r²SCAN", "starting_structure": "a calculated one from the Materials Project"}, "ground_state": {"method": "r²SCAN", "program": "our DFT code", "energy_above_hull_meV_per_atom": 0, "magnetic_order_without_4f_moments": "none"}, "notes_on_the_results": {"notes": ["The bands have a gap of 4.75 eV, against a gap of 4.75 eV without spin–orbit coupling. The 4f electrons of Ho are held in the core. That leaves out their moments, which would scatter the carriers, and their levels, which may lie in the gap and trap them.", "Within 0.3 eV of their top, the valence bands have maxima at Γ (one valley), at a point near k = (0, 0, 0.38) (2 valleys, 0.08 eV lower) and at a point near k = (0, 0, 0.43) (2 valleys, 0.12 eV lower). Here k is in the reciprocal axes of the conventional cell. Valleys with a barrier of under 15 meV between them count as one.", "The highest power factor is sought among the dopings of 10¹⁷ to 10²¹ per cm³ that give the coefficient the carriers' own sign, and leave the Fermi level within 0.5 eV of the gap. At 300, 600 and 900 K it is still rising at one of those limits.", "The remaining notes are on the crystal's structure and ground state.", "Only estimates put some other structures of this formula higher, so one may still be lower. They rest partly on a stored DFT result in our DFT code's r²SCAN+rVV10, shifted by a fit to the scale of our DFT code's r²SCAN, and partly on a structure that a learned potential relaxed, and DFT didn't."]}, "run_times": {"this_property": ["VASP, r²SCAN single point, 2 runs (12 atoms): 35 s (3×3×3 k-mesh, light settings) and 1.7 min (5×5×5 k-mesh) on 4 vCPUs (AMD EPYC).", "VASP, r²SCAN single point with band energies (12 atoms, 4×4×4 k-mesh, bands at 79 k-points): 4.7 min on 4 vCPUs (AMD EPYC).", "VASP, r²SCAN+SOC single point with band energies, 3 runs (12 atoms, 4×4×4 k-mesh): from 5.6 min (bands at 16 k-points) to 18 min (bands at 96 k-points) on 16 vCPUs, summing to 34 min.", "BoltzTraP2, band interpolation and Boltzmann transport (12 atoms, 24 bands, 120 irreducible k-points): 6 s on 4 vCPUs (AMD EPYC).", "BoltzTraP2, band interpolation and search for valleys (12 atoms, 24 bands, 120 irreducible k-points): 2 s on 4 vCPUs (AMD EPYC).", "Together these used 9.7 vCPU-hours."]}}